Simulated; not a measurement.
{"formula": "Gd3TaO7", "space_group": "Cmcm", "property": "band gap", "method": {"name": "HSE06, without phonons or spin–orbit coupling, but for the values that name the coupling", "program": "dft"}, "notes": ["The least direct gap is taken within one spin.", "That is with the moments along c, and is only an estimate, since a magnet's band edges may be other states in the two methods.", "Coordinates of k are in the reciprocal axes of the conventional cell.", "The remaining notes are on the crystal's structure and ground state.", "r²SCAN can choose the wrong magnetic order, or give one to a crystal that really has none."], "caution": "The crystal's structure or ground state is in some doubt; see the notes after the results.", "structure": {"cell": {"a": 10.703, "b": 7.371, "c": 7.545}, "sites": [["Gd", "4a", 0, 0, 0], ["Gd", "8g", 0.2288, 0.2904, 0.25], ["Ta", "4b", 0, 0.5, 0], ["O", "4c", 0, 0.4255, 0.25], ["O", "8g", 0.1317, 0.0221, 0.25], ["O", "16h", 0.128, 0.3094, 0.5353]], "relaxed_in": "r²SCAN", "starting_structure": "a calculated one from the Materials Project"}, "values": {"band_gap_eV": 4.83, "gap_type": "between opposite spins", "valence_top_at": "zone-boundary point k = (1, 0, 0)", "conduction_bottom_at": "Γ", "least_direct_gap_eV": 4.9, "least_direct_gap_at": "zone-boundary point k = (1, 0, 0)", "band_gap_with_spin_orbit_eV": 4.8}, "ground_state": {"method": "r²SCAN", "program": "dft", "energy_above_hull_meV_per_atom": 14, "band_gap_eV": 3.57, "band_gap_with_spin_orbit_eV": 3.54, "magnetic_order": "ferrimagnetic", "kind_of_order_is_decided_in_this_method": false}, "notes_on_the_results": {"notes": ["The valence top is in the majority spin, and the conduction bottom in the other.", "The gap with spin–orbit coupling is HSE06's, less the 0.03 eV that the coupling takes from the gap in r²SCAN on this structure.", "The remaining notes are on the crystal's structure and ground state.", "The crystal lies 14 meV per atom above another structure of this formula, one from the Materials Project in space group C222_1.", "The magnetic order is undecided, since the lowest states are too close to rank with confidence.", "The gap depends on the order: in r²SCAN and on the same k-points, another state, with opposed spins and no net moment, has a gap that is 0.25 eV wider."], "on_the_method": {"known_error": "In our tests on 35 oxides of early transition metals to which it gave over 4 eV, HSE06's gap was always wider than the measured one, mostly an edge of absorption, by 1.0 eV on average."}}, "run_times": {"this_property": ["HSE06 single point with band energies (22 atoms, 3×3×3 k-mesh, bands at 6 k-points, spin-polarised): 71 s on 16 vCPUs (AMD EPYC)."]}}